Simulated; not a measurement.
{"series": "Ions by the loss of X from CBr2X, in the gas", "what_changes": "the ligand X", "about": "These values are gathered from the members' own records, and the series may have further members that aren't given here. A pair of members is compared in the methods that have both. The methods disagree on it if two put it in opposite orders, each by more than any stated margin, and it's otherwise too close to tell if one is within that margin. Signs are counted likewise. A percentage is null where the mean size is within the margin. Agreement between methods doesn't show that they're right.", "quantities": [{"quantity": "the threshold at 0 K of dissociative attachment, with the electron on what is lost, in eV", "methods_and_checks": ["A threshold is the least energy that an electron has to bring for the parts at rest, with no barrier or resonance calculated, and a negative one means that the step gives out energy. Single points in PySCF, in a triple-zeta basis with diffuse functions (quadruple zeta for CCSD(T)), on ωB97X-D3(BJ) structures, with a shared spin–orbit shift and, unless the value is vertical, zero-point energy. A member may never have been made. Each ion has the lowest form that any start reached. Other isomers weren't searched for, and may lie lower. Thresholds of attachment aren't checked against measurements."], "members": [{"member": "e⁻ + CHBr2 → CBr2 + H⁻ (X = H)", "ωB97M-V": 2.96, "PBE0-D3(BJ)": 3.24, "r²SCAN-D4": 3.11, "B2GP-PLYP-D3(BJ)": 3.23, "CCSD(T)": 2.95}, {"member": "e⁻ + CFBr2 → CBr2 + F⁻ (X = F)", "ωB97M-V": 0.91, "PBE0-D3(BJ)": 1.15, "r²SCAN-D4": 1.12, "B2GP-PLYP-D3(BJ)": 0.87, "CCSD(T)": 0.78}, {"member": "e⁻ + CClBr2 → CBr2 + Cl⁻ (X = Cl)", "ωB97M-V": -0.62, "PBE0-D3(BJ)": -0.35, "r²SCAN-D4": -0.46, "B2GP-PLYP-D3(BJ)": -0.53, "CCSD(T)": -0.67}, {"member": "e⁻ + CBr3 → CBr2 + Br⁻ (X = Br)", "ωB97M-V": -1.0, "PBE0-D3(BJ)": -0.74, "r²SCAN-D4": -0.85, "B2GP-PLYP-D3(BJ)": -0.87, "CCSD(T)": -1.04}, {"member": "e⁻ + CBr2I → CBr2 + I⁻ (X = I)", "ωB97M-V": -1.28, "PBE0-D3(BJ)": -1.03, "r²SCAN-D4": -1.15, "B2GP-PLYP-D3(BJ)": -1.1, "CCSD(T)": -1.3}], "agreement": {"margin": 0.05, "all methods": {"on_each_member's_sign": {"agree": 5, "disagree": 0}, "on_each_pair's_order": {"agree": 10, "disagree": 0}}, "PBE0-D3(BJ) against ωB97M-V": {"on_each_member's_sign": {"agree": 5, "disagree": 0}, "on_each_pair's_order": {"agree": 10, "disagree": 0}, "mean_difference": 0.26, "mean_absolute_difference_as_percent_of_the_mean_size": 19.2, "mean_absolute_difference_in_changes_between_members_as_percent_of_their_mean_size": 1.0}, "r²SCAN-D4 against ωB97M-V": {"on_each_member's_sign": {"agree": 5, "disagree": 0}, "on_each_pair's_order": {"agree": 10, "disagree": 0}, "mean_difference": 0.16, "mean_absolute_difference_as_percent_of_the_mean_size": 11.8, "mean_absolute_difference_in_changes_between_members_as_percent_of_their_mean_size": 1.6}, "B2GP-PLYP-D3(BJ) against ωB97M-V": {"on_each_member's_sign": {"agree": 5, "disagree": 0}, "on_each_pair's_order": {"agree": 10, "disagree": 0}, "mean_difference": 0.126, "mean_absolute_difference_as_percent_of_the_mean_size": 10.5, "mean_absolute_difference_in_changes_between_members_as_percent_of_their_mean_size": 6.8}, "CCSD(T) against ωB97M-V": {"on_each_member's_sign": {"agree": 5, "disagree": 0}, "on_each_pair's_order": {"agree": 10, "disagree": 0}, "mean_difference": -0.05, "mean_absolute_difference_as_percent_of_the_mean_size": 3.7, "mean_absolute_difference_in_changes_between_members_as_percent_of_their_mean_size": 2.6}}}, {"quantity": "the threshold at 0 K of dissociative ionisation, in eV", "methods_and_checks": ["A threshold is the least energy that an electron has to bring for the parts at rest, with no barrier or resonance calculated, and a negative one means that the step gives out energy. Single points in PySCF, in a triple-zeta basis with diffuse functions (quadruple zeta for CCSD(T)), on ωB97X-D3(BJ) structures, with a shared spin–orbit shift and, unless the value is vertical, zero-point energy. A member may never have been made. Each ion has the lowest form that any start reached. Other isomers weren't searched for, and may lie lower. The check that follows covers only the members that are marked as within it. On 16 measured thresholds of dissociative ionisation (of halomethanes, three hydrides and three carbonyls), ωB97M-V is off by a mean of 0.25 eV (2.1%), which passes the limit of 3% that was set beforehand, as do its trends."], "members": [{"member": "e⁻ + CHBr2 → CBr2⁺ + H + 2 e⁻ (X = H)", "ωB97M-V": 12.53, "PBE0-D3(BJ)": 12.45, "r²SCAN-D4": 12.37, "B2GP-PLYP-D3(BJ)": 12.39, "CCSD(T)": 12.51}, {"member": "e⁻ + CFBr2 → CBr2⁺ + F + 2 e⁻ (X = F)", "ωB97M-V": 13.05, "PBE0-D3(BJ)": 13.0, "r²SCAN-D4": 12.99, "B2GP-PLYP-D3(BJ)": 12.88, "CCSD(T)": 12.96}, {"member": "e⁻ + CClBr2 → CBr2⁺ + Cl + 2 e⁻ (X = Cl)", "ωB97M-V": 11.77, "PBE0-D3(BJ)": 11.8, "r²SCAN-D4": 11.69, "B2GP-PLYP-D3(BJ)": 11.63, "CCSD(T)": 11.69}, {"member": "e⁻ + CBr3 → CBr2⁺ + Br + 2 e⁻ (X = Br)", "ωB97M-V": 11.04, "PBE0-D3(BJ)": 11.15, "r²SCAN-D4": 11.05, "B2GP-PLYP-D3(BJ)": 11.01, "CCSD(T)": 11.06}, {"member": "e⁻ + CBr2I → CBr2⁺ + I + 2 e⁻ (X = I)", "ωB97M-V": 10.45, "PBE0-D3(BJ)": 10.57, "r²SCAN-D4": 10.43, "B2GP-PLYP-D3(BJ)": 10.47, "CCSD(T)": 10.48}], "agreement": {"margin": 0.05, "all methods": {"on_each_member's_sign": {"agree": 5, "disagree": 0}, "on_each_pair's_order": {"agree": 10, "disagree": 0}}, "PBE0-D3(BJ) against ωB97M-V": {"on_each_member's_sign": {"agree": 5, "disagree": 0}, "on_each_pair's_order": {"agree": 10, "disagree": 0}, "mean_difference": 0.026, "mean_absolute_difference_as_percent_of_the_mean_size": 0.7, "mean_absolute_difference_in_changes_between_members_as_percent_of_their_mean_size": 8.4}, "r²SCAN-D4 against ωB97M-V": {"on_each_member's_sign": {"agree": 5, "disagree": 0}, "on_each_pair's_order": {"agree": 10, "disagree": 0}, "mean_difference": -0.062, "mean_absolute_difference_as_percent_of_the_mean_size": 0.6, "mean_absolute_difference_in_changes_between_members_as_percent_of_their_mean_size": 6.0}, "B2GP-PLYP-D3(BJ) against ωB97M-V": {"on_each_member's_sign": {"agree": 5, "disagree": 0}, "on_each_pair's_order": {"agree": 10, "disagree": 0}, "mean_difference": -0.092, "mean_absolute_difference_as_percent_of_the_mean_size": 0.8, "mean_absolute_difference_in_changes_between_members_as_percent_of_their_mean_size": 7.3}, "CCSD(T) against ωB97M-V": {"on_each_member's_sign": {"agree": 5, "disagree": 0}, "on_each_pair's_order": {"agree": 10, "disagree": 0}, "mean_difference": -0.028, "mean_absolute_difference_as_percent_of_the_mean_size": 0.4, "mean_absolute_difference_in_changes_between_members_as_percent_of_their_mean_size": 5.1}}}, {"quantity": "the threshold at 0 K of dissociative attachment, with the electron on what remains, in eV", "methods_and_checks": ["A threshold is the least energy that an electron has to bring for the parts at rest, with no barrier or resonance calculated, and a negative one means that the step gives out energy. Single points in PySCF, in a triple-zeta basis with diffuse functions (quadruple zeta for CCSD(T)), on ωB97X-D3(BJ) structures, with a shared spin–orbit shift and, unless the value is vertical, zero-point energy. A member may never have been made. Each ion has the lowest form that any start reached. Other isomers weren't searched for, and may lie lower. Thresholds of attachment aren't checked against measurements."], "members": [{"member": "e⁻ + CHBr2 → CBr2⁻ + H (X = H)", "ωB97M-V": 1.84, "PBE0-D3(BJ)": 1.8, "r²SCAN-D4": 1.7, "B2GP-PLYP-D3(BJ)": 1.79, "CCSD(T)": 1.75}, {"member": "e⁻ + CFBr2 → CBr2⁻ + F (X = F)", "ωB97M-V": 2.36, "PBE0-D3(BJ)": 2.35, "r²SCAN-D4": 2.32, "B2GP-PLYP-D3(BJ)": 2.28, "CCSD(T)": 2.2}, {"member": "e⁻ + CClBr2 → CBr2⁻ + Cl (X = Cl)", "ωB97M-V": 1.09, "PBE0-D3(BJ)": 1.15, "r²SCAN-D4": 1.02, "B2GP-PLYP-D3(BJ)": 1.02, "CCSD(T)": 0.93}, {"member": "e⁻ + CBr3 → CBr2⁻ + Br (X = Br)", "ωB97M-V": 0.35, "PBE0-D3(BJ)": 0.51, "r²SCAN-D4": 0.38, "B2GP-PLYP-D3(BJ)": 0.41, "CCSD(T)": 0.3}, {"member": "e⁻ + CBr2I → CBr2⁻ + I (X = I)", "ωB97M-V": -0.24, "PBE0-D3(BJ)": -0.08, "r²SCAN-D4": -0.24, "B2GP-PLYP-D3(BJ)": -0.14, "CCSD(T)": -0.28}], "agreement": {"margin": 0.05, "all methods": {"on_each_member's_sign": {"agree": 5, "disagree": 0}, "on_each_pair's_order": {"agree": 10, "disagree": 0}}, "PBE0-D3(BJ) against ωB97M-V": {"on_each_member's_sign": {"agree": 5, "disagree": 0}, "on_each_pair's_order": {"agree": 10, "disagree": 0}, "mean_difference": 0.066, "mean_absolute_difference_as_percent_of_the_mean_size": 7.3, "mean_absolute_difference_in_changes_between_members_as_percent_of_their_mean_size": 8.5}, "r²SCAN-D4 against ωB97M-V": {"on_each_member's_sign": {"agree": 5, "disagree": 0}, "on_each_pair's_order": {"agree": 10, "disagree": 0}, "mean_difference": -0.044, "mean_absolute_difference_as_percent_of_the_mean_size": 4.8, "mean_absolute_difference_in_changes_between_members_as_percent_of_their_mean_size": 6.1}, "B2GP-PLYP-D3(BJ) against ωB97M-V": {"on_each_member's_sign": {"agree": 5, "disagree": 0}, "on_each_pair's_order": {"agree": 10, "disagree": 0}, "mean_difference": -0.008, "mean_absolute_difference_as_percent_of_the_mean_size": 6.1, "mean_absolute_difference_in_changes_between_members_as_percent_of_their_mean_size": 7.3}, "CCSD(T) against ωB97M-V": {"on_each_member's_sign": {"agree": 5, "disagree": 0}, "on_each_pair's_order": {"agree": 10, "disagree": 0}, "mean_difference": -0.1, "mean_absolute_difference_as_percent_of_the_mean_size": 8.5, "mean_absolute_difference_in_changes_between_members_as_percent_of_their_mean_size": 5.2}}}]}